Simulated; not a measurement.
{"formula": "GdPd3", "space_group": "Pm-3m", "property": "altermagnetism and spin splitting", "method": {"name": "r²SCAN", "program": "dft", "known_error": "Its classing of a given order agreed with a second analysis for all 137 antiferromagnets in our tests, so it is as sure as the calculated order and structure."}, "notes": ["These values belong to the calculated collinear order, which may well not be the real one, and another order would have others.", "In the calculated order, spins are opposed in all of the Gd–Gd pairs at 4.11 Å and in none at 5.82 Å. The real crystal's pattern can be another.", "The remaining notes are on the crystal's structure and ground state.", "r²SCAN can choose the wrong magnetic order in a metal."], "caution": "The crystal's structure or ground state is in some doubt; see the notes after the results.", "structure": {"cell": {"a": 4.115}, "sites": [["Gd", "1a", 0, 0, 0], ["Pd", "3c", 0, 0.5, 0.5]], "relaxed_in": "r²SCAN", "starting_structure": "a measured one from the Crystallography Open Database"}, "values": {"is_altermagnet": false, "largest_spin_moment_within_a_sphere_μB": 7.02}, "ground_state": {"method": "r²SCAN", "program": "dft", "energy_above_hull_meV_per_atom": 0, "magnetic_order": "antiferromagnetic", "kind_of_order_is_decided_in_this_method": false}, "notes_on_the_results": {"notes": ["It isn't an altermagnet, since a translation takes one spin's atoms to the other's, which makes the two spins' bands the same at every k-point. None of the orders that were searched is one.", "The remaining notes are on the crystal's structure and ground state.", "The magnetic order is undecided, since the lowest states are too close to rank with confidence."]}}